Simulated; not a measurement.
{"formula": "BaYCuTe3", "space_group": "Cmcm", "property": "point defect", "of": {"defect": "Te vacancy", "site": ["Te", "8f", 0, 0.3625, 0.5613]}, "method": {"name": "r²SCAN+rVV10 supercell at one k-point, searched from several starting structures in PBEsol, corrected for its size, and set against HSE06's band edges", "program": "VASP 6.6.1, with our DFT code for the band edges and the permittivity, and pydefect 0.10.1 for the correction", "known_error": "Seven anion vacancies' levels were 0.6 eV from measured ones on average; formation energies were 0.5 eV off for Schottky and Frenkel pairs, nearly all in halides, and a like calculation of neutral oxygen vacancies was 0.8 eV off."}, "notes": ["Only the nearest neighbours are listed, so longer bonds may be left out.", "The remaining notes are on the crystal's structure and ground state.", "r²SCAN+rVV10 puts Cu's and Ag's filled d levels too high, so such a compound's gap is typically 0.6 to 1.1 eV too narrow, and can close.", "With spin–orbit coupling a gap in r²SCAN+rVV10 is usually too narrow, so it needn't be nearer the real one than the gap without."], "caution": "Some of these results are doubtful; see the notes after them.", "values": {"host_band_gap_eV": 1.16, "stable_charges": [2, 0], "further_charges_may_be_stable": true, "transition_levels": [{"charges": "+2/0", "above_valence_band_eV": 0.74, "below_conduction_band_eV": 0.43}], "formation_energy_with_fermi_level_at_valence_band_top_eV": {"+2": 1.5, "0": 2.97}, "formation_energy_with_fermi_level_in_mid_gap_eV": 2.66, "growth_for_these_energies": {"favours_the_defect": "most", "chemical_potentials_from_elements_at_0_K_eV": {"Te": -0.61}, "in_equilibrium_with": ["elemental Cu", "solid BaTe from the Materials Project", "solid BaY₂Te₄ from the Materials Project"]}, "opposite_growth": {"chemical_potentials_from_elements_at_0_K_eV": {"Te": 0.0}, "in_equilibrium_with": ["elemental Te"], "adds_to_formation_energy_eV": 0.61}}, "structure": {"cell": {"a": 4.41, "b": 14.79, "c": 11.355}, "sites": [["Ba", "4c", 0, 0.2507, 0.25], ["Y", "4a", 0, 0, 0], ["Cu", "4c", 0, 0.5334, 0.25], ["Te", "4c", 0, 0.9306, 0.25], ["Te", "8f", 0, 0.3625, 0.5613]], "relaxed_in": "r²SCAN+rVV10", "starting_structure": "a measured one from the Crystallography Open Database"}, "ground_state": {"method": "r²SCAN+rVV10", "program": "our DFT code", "energy_above_hull_meV_per_atom": 0, "magnetic_order": "none"}, "notes_on_the_results": {"notes": ["Charges from +2 to 0 were calculated, in a supercell of 48 atoms whose images lie 9.9 Å apart. There, at one mean-value k-point, away from Γ, VASP relaxed eight defect structures with PBEsol, and then, with r²SCAN+rVV10, the best at each charge that the defect held. A relaxation stops, often at its first step in the second functional, once it is predicted to gain under 4 meV more in the first or 8 meV in the second, and that gain is counted. One that runs out of steps may have up to 50 meV left. The size correction (after Kumagai and Oba) uses a static permittivity of 13.5 to 17.6 by axis. Of two sites it is on the one that is lowest at a charge of +2, by 0.41 eV in PBEsol. Its other charges were started only there, and on another site its levels may differ.", "Aligned by the mean electrostatic potential, HSE06's valence-band top lies 0.36 eV below r²SCAN+rVV10's, and its conduction-band bottom 0.06 eV above r²SCAN+rVV10's, whose gap is 0.74 eV with the supercell's settings. These values leave out spin–orbit coupling, which narrows the ground state's gap by 0.19 eV. Unless it is said below, a deep level stays put while those edges move, so its depth changes by that edge's shift.", "The level (+2/0) takes more than one electron at once (negative U), and there the charge +1 lies 0.31 eV higher by a hydrogen-like estimate.", "At a charge of +2, one Cu atom nearby moves 1.4 Å away from the site, and then has 4 Te at 2.57 to 2.82 Å and 2 Y at 2.95 Å. At a charge of 0, its nearest Cu (at first 2.64 Å away) moves about 0.7 Å inwards, and its 2 nearest Y (at first 3.08 Å away) move about 0.05 Å inwards.", "No run was made at a negative charge, since the search stops where PBEsol shows no level of the defect's own for more electrons, so such a state isn't ruled out."]}, "run_times": {"this_property": ["Our DFT code, r²SCAN single point, 2 runs (12 atoms): 10 s (24 k-points) and 18 s (120 k-points) on 4 vCPUs (AMD EPYC).", "Our DFT code, r²SCAN single point with band energies (12 atoms, 80 k-points, bands at 82 k-points): 15 s on 16 vCPUs (AMD EPYC).", "Our DFT code, r²SCAN single point with band energies (12 atoms, 80 k-points, bands at 17 k-points): 11 s on 4 vCPUs (AMD EPYC).", "Our DFT code, HSE06 single point with band energies (12 atoms, 48 k-points, bands at 1 k-point): 3.0 min on 16 vCPUs (AMD EPYC).", "Our DFT code, HSE06 single point (12 atoms, 48 k-points): 2.6 min on 16 vCPUs (AMD EPYC).", "Our DFT code, r²SCAN single point with band energies (12 atoms, 81 k-points, bands at 4 k-points): 20 s on 4 vCPUs (AMD EPYC).", "Our DFT code, r²SCAN DFPT Γ-point phonons, permittivity and Born charges with their ground state (12 atoms, 80 k-points, 605-point k-mesh for the density and further k-points of its own for the field's response): 2.7 min on 16 vCPUs (AMD EPYC).", "pydefect, finite-size charge corrections, 6 runs: 2 to 3 s each on 4 vCPUs, summing to 15 s.", "Its runs, timed or not, include those on the perfect crystal, and any on an element, but not those behind its hull of competing phases."]}}